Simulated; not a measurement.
{"formula": "Ba3V2O8", "space_group": "R-3m", "property": "electric field gradients and quadrupole couplings", "method": {"name": "r²SCAN", "program": "dft", "known_error": "In our tests on 74 crystals, 83 quadrupole couplings of various elements lay typically 10% from the measured ones, and within 25% four times in five, though small ones can be far off."}, "notes": ["The gradients are for atoms at rest. Vzz is the tensor's principal value of largest size. A coupling is the size of eQVzz/h, for the isotope's tabulated quadrupole moment Q (Stone, IAEA, INDC(NDS)-0833, 2021). A site's number counts its element's sites in the structure's order.", "The remaining notes are on the crystal's structure and ground state.", "In our tests on thirteen oxides of pentavalent V, the gap in r²SCAN was from 13% narrower than the measured one to 30% wider, and more often wider."], "structure": {"cell": {"a": 5.79, "c": 21.345}, "sites": [["Ba", "3a", 0, 0, 0], ["Ba", "6c", 0, 0, 0.2051], ["V", "6c", 0, 0, 0.4072], ["O", "6c", 0, 0, 0.3277], ["O", "18h", 0.161, 0.839, 0.5657]], "relaxed_in": "r²SCAN", "starting_structure": "a measured one from the Crystallography Open Database"}, "values": {"sites": {"Ba1": {"Vzz_1e21_V_per_m2": -20.4, "asymmetry": 0.0, "isotope": "137Ba", "quadrupole_coupling_size_MHz": 116, "highest_NQR_line_MHz": 58.2}, "Ba2": {"Vzz_1e21_V_per_m2": -10.1, "asymmetry": 0.0, "isotope": "137Ba", "quadrupole_coupling_size_MHz": 57.9, "highest_NQR_line_MHz": 28.9}, "V": {"Vzz_1e21_V_per_m2": -0.87, "asymmetry": 0.0, "Vzz_axis": "along c (towards a neighbouring O)", "isotope": "51V", "quadrupole_coupling_size_MHz": 1.09, "highest_NQR_line_MHz": 0.234}, "O1": {"Vzz_1e21_V_per_m2": 0.69, "asymmetry": 0.0, "isotope": "17O", "quadrupole_coupling_size_MHz": 0.425, "highest_NQR_line_MHz": 0.127}, "O2": {"Vzz_1e21_V_per_m2": -1.86, "asymmetry": 0.29, "isotope": "17O", "quadrupole_coupling_size_MHz": 1.15, "highest_NQR_line_MHz": 0.339}}}, "ground_state": {"method": "r²SCAN", "program": "dft", "energy_above_hull_meV_per_atom": 0, "magnetic_order": "none"}, "notes_on_the_results": {"notes": ["By Löwdin's projections, V's d orbitals hold 3.31 electrons, and dxy + dx²−y² − (dxz + dyz)/2 − dz² is −0.03, with z along the axis of Vzz. These counts move charge from anions to cations, so they compare only between sites with like neighbours, and to about 0.03 electron. A positive imbalance makes Vzz more positive, but uneven p orbitals, which aren't counted, often outweigh it."]}, "run_times": {"this_property": ["r²SCAN single point with electric field gradients (13 atoms, 196 k-points): 5 s on 4 vCPUs (AMD EPYC).", "r²SCAN single point (13 atoms, 196 k-points): 6 s on 4 vCPUs (AMD EPYC).", "Together these used 44 vCPU-seconds."]}}